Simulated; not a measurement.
{"formula": "K3Mn2SnBr9", "space_group": "P-3m1", "property": "relaxed structure and formation energy", "method": {"name": "r²SCAN+U+rVV10 (U = 1.7 eV on Mn)", "program": "dft", "known_error": "On oxides and halides with a U in our tests, it missed measured formation enthalpies by 0.03 eV per atom and volumes by 2% on average. Its competing phases and elements may have used any of our builds. Put on one zero, their energies agreed within 0.13 meV per atom in nine of ten, but about one magnetic run in fifty ended in another state."}, "notes": ["A learned potential took the relaxation's first steps, and DFT finished it. No distortion of lower symmetry was looked for, except any that an order of spins or orbitals brings, so the crystal may be unstable against one.", "The values with spin–orbit coupling rest on a further run, with no atom moved and the spins started along c. All the others leave it out.", "The hull is built from a list of measured and predicted phases of these elements, in the same method. Most of those were relaxed by a learned potential and then loosely by DFT, which in a few left the potential's cell as it was.", "The energies of the metals with a U, and of O₂, F₂ and Cl₂, each have a shift that is fitted to measured formation enthalpies.", "A label such as K1 counts that element's sites, in the structure's order.", "The formation energy is relative to bcc K, Mn's fitted energy, grey Sn and solid Br₂.", "Our list of phases has no other structure of this formula, so none was compared.", "In our tests on five chlorides and bromides, the gap in r²SCAN with a U was up to 1.5 eV too narrow.", "r²SCAN+U+rVV10 can choose the wrong magnetic order, or give one to a crystal that really has none."], "caution": "Some of these results are doubtful; see the notes after them.", "values": {"formation_energy_eV_per_atom": -1.406, "energy_above_hull_meV_per_atom": 79, "band_gap_eV": 2.61, "gap_is_direct": false, "least_direct_gap_eV": 2.9, "density_g_per_cm3": 3.62, "volume_Å3_per_atom": 32.54, "magnetic_order": "antiferromagnetic", "kind_of_order_is_decided_in_this_method": true, "net_moment_μB_per_formula_unit": 0.0, "formation_energy_with_spin_orbit_eV_per_atom": -1.401, "band_gap_with_spin_orbit_eV": 2.54, "dimensions_of_bonding": 3, "is_polar": false, "nearest_neighbours_Å": {"Mn–Br": 2.63, "Sn–Br": 2.88, "K–Br": 3.58}, "neighbours": {"K1": "12 Br (6 at 3.78 and 6 at 3.82 Å) [KBr₁₂ cuboctahedron]", "K2": "9 Br (3 at 3.58 and 6 at 3.83 Å) [3 more Br at 4.37 Å]", "Mn": "6 Br (3 at 2.63 and 3 at 2.69 Å) [MnBr₆ octahedron]", "Sn": "6 Br at 2.88 Å [SnBr₆ octahedron, angles 85 to 95°]", "Br1": "2 Mn at 2.69 Å (180° apart) and 4 K (2 at 3.58 and 2 at 3.82 Å)", "Br2": "1 Mn at 2.63 Å, 1 Sn at 2.88 Å (Mn–Br–Sn 176°) and 3 K (1 at 3.78 and 2 at 3.83 Å)"}, "lowest_mixture_of_other_formulas": [{"formula": "KMnBr3", "space_group": "Pnma", "share_of_atoms": 0.611, "formation_energy_eV_per_atom": -1.572, "structure_is_from": "the Materials Project"}, {"formula": "KSn2Br5", "space_group": "I4/mcm", "share_of_atoms": 0.267, "formation_energy_eV_per_atom": -1.143, "structure_is_from": "the Materials Project"}, {"formula": "K4MnBr6", "space_group": "R-3c", "share_of_atoms": 0.122, "formation_energy_eV_per_atom": -1.795, "structure_is_from": "the Materials Project"}], "energy_above_that_mixture_meV_per_atom": 79}, "structure": {"cell": {"a": 7.64, "c": 9.656}, "sites": [["K", "1a", 0, 0, 0], ["K", "2d", "1/3", "2/3", 0.2915], ["Mn", "2d", "1/3", "2/3", 0.841], ["Sn", "1b", 0, 0, 0.5], ["Br", "3e", 0.5, 0, 0], ["Br", "6i", 0.1705, 0.8295, 0.6854]], "relaxed_in": "r²SCAN+U+rVV10 (U = 1.7 eV on Mn)", "before_relaxation": {"source": "a calculated one from the Alexandria database", "space_group": "P-3m1", "cell": {"a": 7.722, "c": 9.825}, "sites": [["K", "1a", 0, 0, 0], ["K", "2d", "1/3", "2/3", 0.279], ["Mn", "2d", "1/3", "2/3", 0.8385], ["Sn", "1b", 0, 0, 0.5], ["Br", "3e", 0.5, 0, 0], ["Br", "6i", 0.1708, 0.8292, 0.6877]]}}, "notes_on_the_results": {"notes": ["Through its 6 Br, Mn shares corners with 3 Mn (Mn–Br–Mn 180°) and 3 Sn. Through its 6 Br, Sn shares corners with 6 Mn. That count leaves out K.", "In rougher runs, whose k-points may differ, another magnetic order lies only 2.3 meV per Mn above the one that is given, and has a gap in r²SCAN+U+rVV10 that is about 0.4 eV narrower.", "Occupations of the d shells' natural orbitals, out of 1 for each spin, with U = 1.7 eV on Mn: Mn, majority 1.00 × 3, 0.99 × 2 and minority 0.11 × 2, 0.03 × 3.", "The band gap is indirect, from K to A. The least direct gap lies at H."]}, "run_times": {"relaxation_and_ground_state": ["The learned potential PET-OMat, first guess at the structure, which DFT may not use (15 atoms): 7 s on 4 vCPUs (Intel Xeon).", "r²SCAN+U+rVV10 single point, 5 runs (15 atoms, spin-polarised): from 13 s (36 k-points, light settings) to 28 s (48 k-points, light settings) on 4 vCPUs (Intel Xeon), summing to 96 s.", "r²SCAN+U+rVV10 single point, 6 runs (30 atoms, spin-polarised, light settings): from 8 s (9 k-points) to 31 s (24 k-points) on 16 vCPUs (Intel Xeon), summing to 96 s.", "r²SCAN+U+rVV10 relaxation, 3 runs (15 atoms, spin-polarised): from 16 s (100 k-points, 2 steps) to 38 s (100 k-points, 3 steps) on 16 vCPUs (Intel Xeon), summing to 71 s.", "r²SCAN+U+rVV10 single point with band energies, 3 runs (15 atoms, spin-polarised): from 12 s (18 k-points, bands at 9 k-points) to 31 s (100 k-points, bands at 25 k-points) on 16 vCPUs (Intel Xeon), summing to 65 s.", "r²SCAN+U+rVV10+SOC single point with band energies (15 atoms, 18 k-points, bands at 9 k-points): 33 s on 16 vCPUs (Intel Xeon).", "Together these used 78 vCPU-minutes."]}}